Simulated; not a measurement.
{"formula": "Ba4Mg3Ag", "space_group": "P4/mmm", "property": "orbital make-up of the electronic states", "method": {"name": "r²SCAN, with Löwdin's projections of the states", "program": "our DFT code", "known_error": "In our tests on 61 crystals, our DFT code and VASP agreed within 0.05 eV on a centre and 1 point on a share nine times in ten, but another choice of orbitals often changes a share by 10 to 60% of itself, and typically moves a centre by 0.1 eV, or by 0.3 for an early metal's d and 0.7 for a metal's p."}, "notes": ["Our DFT code projects the states on free atoms' orbitals, made orthogonal by Löwdin's method, and our own script averages over energy, so counts and shares are approximate.", "A shell's centre is the mean energy of the middle 80% of its filled states, over all its element's atoms, and its marks are the means around their 10% and 90% points. Its count includes its share of the bonds, so a formally empty shell has one too.", "Energies are from the Fermi level, and states are counted down to −12 eV, or −17 for Ba 5p. A shell may have gaps between its marks, so its centre is a mean and needn't be a level. Weight in a distant band can pull a mark far out, and the centre too.", "Densities of states are of both spins, and are converged to about 5%, except beside narrow peaks and in dips. Those at the Fermi level are averaged over about 0.1 eV, so beside a steep edge they take in its tail.", "The rest of the states lies in shells that aren't named, such as most elements' outer s, or in no orbital, as between the atoms. Most metals' empty p shells aren't projected on, so their neighbours' counts and shares take in part of that weight.", "The empty d shell of Ba is projected on for the shares, and not for the counts.", "The d shell of Ba is wide enough to take in part of the neighbours' states, so its weight at the Fermi level can be too high.", "These states are calculated without spin–orbit coupling, which would split Ba 5p."], "values": {"filled_shells": {"Ba 5p": {"electrons_per_atom": 6.0, "centre_eV": -14.26, "lower_mark_eV": -14.5, "upper_mark_eV": -14.1}, "Ag 4d": {"electrons_per_atom": 9.9, "centre_eV": -4.66, "lower_mark_eV": -4.8, "upper_mark_eV": -4.5}}, "states_at_the_fermi_level_per_eV_per_atom": 0.96, "mean_states_per_eV_per_atom_in_ranges_from_the_fermi_level": {"−1.5 to 0 eV": 0.59, "−0.3 to 0 eV": 1.01, "0 to 0.3 eV": 0.84, "0 to 1.5 eV": 0.8}, "shares_at_the_fermi_level_percent": {"Ba 5d": 65, "the rest": 34}, "states_at_the_fermi_level_per_eV_per_atom_of_its_element": {"Ba 5d": 1.26, "Ag 4d": 0.035}}, "structure": {"cell": {"a": 4.271, "c": 17.485}, "sites": [["Ba", "2g", 0, 0, 0.1286], ["Ba", "2g", 0, 0, 0.3879], ["Mg", "1c", 0.5, 0.5, 0], ["Mg", "2h", 0.5, 0.5, 0.2565], ["Ag", "1d", 0.5, 0.5, 0.5]], "relaxed_in": "r²SCAN", "starting_structure": "a calculated one from the Alexandria database"}, "ground_state": {"method": "r²SCAN", "program": "our DFT code", "energy_above_hull_meV_per_atom": 35, "magnetic_order": "none"}, "notes_on_the_results": {"notes": ["Within 1.5 eV of the Fermi level the density of states, per eV and atom and averaged over about 0.1 eV, is highest (1.08) at −0.40 eV. It stays above half of that from −0.78 to +1.33 eV. Within 1.5 eV of the Fermi level it is lowest (0.12) at the lower end of that range."]}, "run_times": {"this_property": ["Our DFT code, r²SCAN single point with density of states, 2 runs (8 atoms, 192 k-points, 900-point k-mesh for the density of states): 14 to 18 s each on 16 vCPUs (AMD EPYC).", "Of these, the runs added for the analysis of the shells (methods run: r²SCAN) used 3.7 vCPU-minutes.", "Of these, the runs added for the analysis of the Fermi level (methods run: r²SCAN) used 4.8 vCPU-minutes.", "A calculation may also rest on runs that weren't added for it."]}}